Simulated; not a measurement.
{"formula": "Y2SiO5", "space_group": "P2_1/c", "property": "Bader charges", "method": {"name": "r²SCAN, with Bader's analysis of the density", "program": "our DFT code", "known_error": "In our tests on over 100 crystals, our DFT code's and VASP's mean charges of an element differed by 0.01 e in the median, and by about 0.3 e at most, in perchlorates, where our DFT code's match a calculation with all the electrons."}, "notes": ["Sites are numbered by element in the order of the structure's list, and are given only where an element's atoms differ by 0.05 e or more.", "A Bader charge is not an oxidation state: in a salt it's usually smaller, and in an alloy it also counts how the atoms share the space.", "Our own script averages the atoms' charges, and gives any maximum of the density on a bond between two like atoms of a non-metal or metalloid to those atoms.", "The remaining notes are on the crystal's structure and ground state.", "The gap in r²SCAN is typically 20 to 30% too narrow, by our tests."], "caution": "The crystal's structure or ground state is in some doubt; see the notes after the results.", "structure": {"cell": {"a": 9.051, "b": 6.872, "c": 6.689, "beta": 106.13}, "sites": [["Y", "4e", 0.0268, 0.1253, 0.2325], ["Y", "4e", 0.3763, 0.1394, 0.0621], ["Si", "4e", 0.2995, 0.5884, 0.0277], ["O", "4e", 0.1153, 0.6352, 0.9922], ["O", "4e", 0.1139, 0.119, 0.94], ["O", "4e", 0.292, 0.0713, 0.3404], ["O", "4e", 0.3747, 0.0487, 0.728], ["O", "4e", 0.3961, 0.7188, 0.5216]], "relaxed_in": "r²SCAN", "starting_structure": "a calculated one from the Open Quantum Materials Database"}, "values": {"mean_charges_e": {"Y": 2.28, "Si": 3.31, "O": -1.57}, "charges_of_unlike_sites_e": {"Y1": 2.25, "Y2": 2.3, "O1": -1.61, "O2": -1.44, "O3": -1.59, "O4": -1.6, "O5": -1.61}, "mean_basin_volumes_Å3": {"Y": 12.3, "Si": 2.8, "O": 14.5}}, "ground_state": {"method": "r²SCAN", "program": "our DFT code", "energy_above_hull_meV_per_atom": 12, "magnetic_order": "none"}, "notes_on_the_results": {"notes": ["The remaining notes are on the crystal's structure and ground state.", "The crystal lies 12 meV per atom above another structure of this formula, a measured one (COD 1542007) in space group C2/c."]}, "run_times": {"this_property": ["Our DFT code, r²SCAN single point with Bader charges (32 atoms, 96 k-points): 17 s on 16 vCPUs (AMD EPYC)."]}}